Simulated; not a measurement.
{"formula": "Pt2Si", "space_group": "I4/mmm", "property": "relaxed structure and ground state", "method": {"name": "optB88-vdW", "program": "VASP 6.6.1", "in_general": "The crystal is relaxed with density functional theory in VASP, a plane-wave PAW code, using optB88-vdW, a nonlocal van der Waals functional, with spin. DFT starts from a learned potential's guess (PET-MAD or PET-OMat) where that lies near the starting structure, and from the starting structure too where the guess goes far. A few collinear magnetic orders are tried wherever a moment survives, and the relaxation keeps the starting symmetry unless such an order lowers it. All this is at 0 K, for perfectly ordered crystals, without zero-point energy, spin–orbit coupling or a Hubbard U. VASP gives the energies, forces and stresses, and our own optimiser moves the atoms and the cell, with the stress corrected for the finite cutoff."}, "values": {"volume_Å3_per_atom": 15.9, "density_g_per_cm3": 14.56, "formation_energy_eV_per_atom": -0.637, "band_gap_eV": 0.0, "magnetic_order": "none"}, "structure": {"cell": {"a": 3.973, "c": 6.045}, "sites": [["Pt", "4d", 0, 0.5, 0.25], ["Si", "2a", 0, 0, 0]], "relaxed_in": "optB88-vdW", "starting_structure": "a measured one from the Crystallography Open Database", "before_relaxation": {"space_group": "I4/mmm", "cell": {"a": 3.948, "c": 5.963}, "sites": [["Pt", "4d", 0, 0.5, 0.25], ["Si", "2a", 0, 0, 0]]}}, "measured": ["Measured at an unlisted temperature: a = 3.948 Å and c = 5.963 Å (Zeitschrift für Metallkunde 69, 524, 1978; COD 1539010). The relaxed volume is 2.7% larger."], "notes_on_the_results": {"notes": ["Relaxed Pt₂Si: space group I4/mmm, 3 atoms in the primitive cell, 15.90 Å³ per atom, 14.56 g/cm³", "Neighbours: Pt has 4 Si at 2.50 Å and 6 Pt (4 at 2.81 and 2 at 3.02 Å). Si has 8 Pt at 2.50 Å [cube]. The shortest Si–Si distance is 3.97 Å.", "Formation energy: −0.637 eV per atom, from fcc Pt (space group Fm-3m) and Si (space group Fd-3m).", "Magnetism: no moments. No lower state came from starting with parallel spins.", "Band gap (optB88-vdW): none, so it is a metal. The density of states at the Fermi level, averaged over about 0.1 eV, is 0.25 per eV per atom."]}, "run_times": {"this_calculation": ["VASP, optB88-vdW single point, 3 runs (3 atoms, light settings): from 14 s (8×8×8 k-mesh) to 26 s (5×5×5 k-mesh, spin-polarised) on 16 vCPUs (AMD EPYC), summing to 63 s.", "The learned potential PET-OMat, finite-difference Hessian to precondition DFT's relaxation, 2 runs (3 atoms): 7 s each on 4 vCPUs (Intel Xeon).", "VASP, optB88-vdW relaxation, 2 runs (3 atoms): 63 s (432 k-points, 5 steps) and 1.8 min (2,400 k-points, 3 steps) on 16 vCPUs.", "VASP, optB88-vdW single point with band energies (3 atoms, 10×10×10 k-mesh, bands at 215 k-points): 41 s on 16 vCPUs (AMD EPYC).", "Together these used 75 vCPU-minutes."]}}